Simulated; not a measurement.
{"formula": "KLiCdO2", "space_group": "C2/m", "property": "relaxed structure and formation energy", "method": {"name": "r²SCAN", "program": "dft", "known_error": "On oxides and halides in our tests, it missed measured formation enthalpies by 0.07 eV per atom and volumes by 1% on average. Its competing phases and elements may have used any of our builds. Put on one zero, their energies agreed within 0.13 meV per atom in nine of ten, but about one magnetic run in fifty ended in another state."}, "notes": ["A learned potential took the relaxation's first steps, and DFT finished it. No distortion of lower symmetry was looked for, except any that an order of spins or orbitals brings, so the crystal may be unstable against one.", "The hull is built from a list of measured and predicted phases of these elements, in the same method. Most of those were relaxed by a learned potential and then loosely by DFT, which in a few left the potential's cell as it was.", "A label such as O1 counts that element's sites, in the structure's order.", "The formation energy is relative to bcc K, bcc Li, hcp Cd and O₂ molecules.", "Our list of phases has no other structure of this formula, so none was compared.", "The gap of an oxide of Zn, Cd, In or tetravalent Sn in r²SCAN is often half the real one."], "values": {"formation_energy_eV_per_atom": -1.497, "energy_above_hull_meV_per_atom": 0, "cohesive_energy_eV_per_atom": 3.33, "band_gap_eV": 1.69, "gap_is_direct": false, "least_direct_gap_eV": 1.72, "density_g_per_cm3": 4.15, "volume_Å3_per_atom": 15.25, "magnetic_order": "none", "dimensions_of_bonding": 3, "is_polar": false, "nearest_neighbours_Å": {"Li–O": 1.97, "Cd–O": 2.16, "K–O": 2.64}, "neighbours": {"K": "5 O (1 at 2.64, 2 at 2.76 and 2 at 2.88 Å) [1 more O at 3.42 Å]", "Li": "4 O (1 at 1.97, 2 at 2.01 and 1 at 2.07 Å) [LiO₄ tetrahedron, angles 102 to 125°]", "Cd": "4 O (1 at 2.16, 2 at 2.17 and 1 at 2.40 Å), 2 Li at 2.79 Å and 1 Cd at 2.94 Å [CdO₄, with angles of 91, 100, 111 and 124°]", "O1": "1 Li at 2.07 Å, 2 Cd at 2.17 Å and 3 K (1 at 2.64 and 2 at 2.76 Å)", "O2": "3 Li (1 at 1.97 and 2 at 2.01 Å), 2 Cd at 2.16 and 2.40 Å and 2 K at 2.88 Å"}, "shortest_distances_of_other_pairs_Å": {"Li–Li": 2.49, "K–Li": 2.99, "K–Cd": 3.23, "K–K": 3.56}, "lowest_mixture_of_other_formulas": [{"formula": "K2CdO2", "space_group": "Pbcn", "share_of_atoms": 0.5, "formation_energy_eV_per_atom": -1.298, "structure_is_from": "the Materials Project"}, {"formula": "Li2CdO2", "space_group": "P-3m1", "share_of_atoms": 0.5, "formation_energy_eV_per_atom": -1.693, "structure_is_from": "OQMD"}], "energy_above_that_mixture_meV_per_atom": -1}, "structure": {"cell": {"a": 11.49, "b": 3.56, "c": 7.582, "beta": 100.35}, "sites": [["K", "4i", 0.1753, 0, 0.1541], ["Li", "4i", 0.1879, 0, 0.5511], ["Cd", "4i", 0.4568, 0, 0.3055], ["O", "4i", 0.1385, 0, 0.8], ["O", "4i", 0.3601, 0, 0.5615]], "relaxed_in": "r²SCAN", "before_relaxation": {"source": "a calculated one from the Alexandria database", "space_group": "C2/m", "cell": {"a": 11.731, "b": 3.608, "c": 7.728, "beta": 100.82}, "sites": [["K", "4i", 0.1756, 0, 0.1528], ["Li", "4i", 0.1871, 0, 0.5513], ["Cd", "4i", 0.4571, 0, 0.3061], ["O", "4i", 0.1389, 0, 0.7998], ["O", "4i", 0.36, 0, 0.564]]}}, "notes_on_the_results": {"notes": ["Through its 4 O, Li shares edges with 2 Li and 2 Cd, and corners with 2 Li (Li–O–Li 125°) and 4 Cd. Through its 4 O, Cd shares edges with 2 Li and 1 Cd, and corners with 4 Li and 2 Cd (Cd–O–Cd 111°). That count leaves out K.", "The relaxed crystal is itself among the listed phases, one from Alexandria.", "No moments survive from a start with parallel spins.", "The band gap is indirect, from the zone-boundary point k = (0, 0, 0.5) to Γ. The least direct gap lies at Γ. Here k is in the reciprocal axes of the conventional cell."]}, "run_times": {"relaxation_and_ground_state": ["The learned potential PET-MAD, first guess at the structure, which DFT may not use (10 atoms): 13 s on 4 vCPUs (Intel Xeon).", "r²SCAN single point, 2 runs (10 atoms): 9 s (60 k-points, spin-polarised) and 11 s (240 k-points) on 4 vCPUs (AMD EPYC).", "r²SCAN relaxation (10 atoms, 60 k-points, 6 steps): 12 s on 4 vCPUs (AMD EPYC).", "r²SCAN single point with band energies, 2 runs (10 atoms, 60 k-points): 7 s (bands at 10 k-points) and 14 s (bands at 113 k-points) on 4 vCPUs (AMD EPYC).", "Together these used 4.4 vCPU-minutes."]}}